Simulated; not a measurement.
{"material": "amorphous In₅₈Zn₃₇Ga₅ oxide", "family": "amorphous oxide semiconductors", "design": {"base": "In", "second": "Zn", "second_percent": 37, "third": "Ga", "third_percent": 5, "fourth": null, "fourth_percent": 0}, "nominal_atomic_percent": {"Ga": 2.16, "In": 25.05, "O": 56.8, "Zn": 15.98}, "method": "One cell of this glass, which learned potentials quenched from the melt and DFT then relaxed. One cell's values scatter about the glass's. Springs kept the hot anions from pairing. So fast a quench leaves more disorder than a real glass has, and the composition may really crystallise or unmix. VASP then calculated the cells in r²SCAN+rVV10 at one k-point, without spin. A cell counts as relaxed if no force is over 0.15 eV/Å. A learned potential proposes how the ions follow a strain or a field, and directions in which it slides are pinned. That can leave one cell's modulus a fifth too high. The moduli are Voigt's averages, an upper bound. Neighbours are counted within 1.32 times the cation's usual distance to its three nearest anions, and their means are over the cations. The mean bond length averages each kind of bond's median. The formation energy is from the elements' crystals and molecules, whose runs had their own cutoff and k-meshes, with no correction. The electrons' responses are plain r²SCAN's. ε∞ is from our DFT code, by perturbation theory on a 3×3×3 mesh, with the cells as VASP had relaxed them. The ions' part of κ is VASP's, with Born charges from a finite field at one k-point. The spectrum is VASP's, of independent electrons on a 3×3×3 mesh, with the empty bands raised by HSE06's shift. Tauc's line is fitted where α is 30,000 to 200,000 per cm, and no gap is given where it ends well below the cells' lowest transitions. The index is at 633 nm, from our DFT code's ε∞, with that spectrum's dispersion.", "check_against_measurements": {"summary": "Against measurements on dense films and bulk glasses of oxides and oxynitrides, this method's mean error, and its root-mean-square error in a change, were: density 1% low and 5% (45 cases); Young's modulus 18% low and 21% (29 cases); index 1% high and 3% (34 cases); dielectric constant κ 3% low and 37% (76 cases); Tauc gap 13% low and 23% (31 cases, and 1 with no value). Over amorphous materials of all sorts, they were 1% high and 2% for 50 bond lengths, and 1% high and 13% for 53 coordination numbers. No formation energy or thermal conductivity was compared. Those cases had ε∞ from VASP's finite field at one k-point, so the index and κ with our DFT code's ε∞ haven't been compared with measurements.", "properties": {"density": {"bar": "met", "least_change_taken_as_resolved": "12%"}, "Young's modulus": {"bar": "missed, with an error in a change of 21% (23% among films), against a bar of 11% and 64% for predicting no change", "least_change_taken_as_resolved": "26%"}, "refractive index": {"bar": "missed, with an error in a change of 4.1% among films, against a bar of 3.5% and 19% for predicting no change", "least_change_taken_as_resolved": "7%"}, "dielectric constant κ": {"bar": "missed, with an error in a change of 37% (45% among films), against a bar of 15% and 90% for predicting no change", "least_change_taken_as_resolved": "57%"}, "mean bond length": {"bar": "missed, with an error in a change of 2.7% among films, against a bar of 2% and 22% for predicting no change", "least_change_taken_as_resolved": "4%"}, "mean coordination number": {"bar": "missed, with an error in a change of 13% (15% among films), against a bar of 10% and 69% for predicting no change", "least_change_taken_as_resolved": "17%"}}}, "atoms_in_the_cell": {"Ga": 2, "In": 24, "O": 55, "Zn": 16}, "density_g_per_cm3": 6.32, "youngs_modulus_gpa": 99.877, "mean_coordination": 5.0, "mean_bond_length_angstrom": 2.1, "formation_energy_ev_per_atom": -1.702, "static_dielectric_constant": 13.676, "refractive_index": 2.183, "bulk_modulus_gpa": 106.261, "shear_modulus_gpa": 37.175, "electronic_dielectric_constant": 4.408, "hse06_gap_between_levels_at_gamma_ev": 2.225, "failures": [], "structure_from_the_learned_potential": {"cubic_cell_side_angstrom": 10.852, "positions_angstrom": {"Ga": [[3.913, 10.342, 10.705], [8.1, 1.353, 3.715]], "In": [[2.465, 4.747, 2.238], [0.564, 8.331, 7.229], [0.185, 10.426, 4.744], [8.301, 4.741, 4.888], [10.477, 4.209, 0.387], [3.611, 10.491, 5.621], [0.978, 9.353, 10.325], [6.924, 0.85, 9.165], [6.813, 7.66, 3.032], [0.055, 2.244, 2.857], [1.799, 6.231, 10.227], [2.021, 1.744, 10.708], [2.22, 10.231, 2.321], [8.246, 6.886, 0.352], [9.458, 9.56, 1.935], [0.023, 6.932, 2.858], [7.415, 3.232, 0.762], [3.569, 7.156, 7.698], [4.842, 5.003, 4.971], [2.793, 2.503, 4.76], [1.235, 5.287, 5.361], [4.498, 4.39, 10.139], [9.752, 1.111, 10.488], [1.043, 0.621, 7.784]], "O": [[8.11, 2.452, 9.686], [3.223, 2.848, 9.327], [9.668, 0.451, 3.232], [3.503, 5.775, 0.612], [7.5, 9.618, 2.829], [8.583, 4.919, 0.813], [5.344, 6.186, 6.877], [10.055, 6.825, 7.247], [2.406, 10.833, 9.519], [1.617, 9.926, 6.315], [4.992, 0.102, 9.209], [2.805, 1.419, 6.776], [4.528, 1.295, 4.622], [4.932, 6.936, 4.101], [0.437, 9.024, 3.041], [3.976, 3.698, 3.261], [3.47, 0.846, 1.223], [8.915, 7.404, 2.338], [0.48, 0.149, 0.847], [0.598, 3.918, 6.836], [1.214, 3.668, 3.901], [9.747, 9.155, 5.775], [10.593, 9.887, 8.629], [5.335, 9.539, 0.68], [6.379, 4.783, 9.4], [6.318, 6.839, 1.233], [7.884, 7.445, 9.273], [0.725, 5.859, 1.214], [4.748, 9.007, 6.623], [6.007, 2.168, 7.641], [2.147, 7.126, 6.14], [8.131, 10.682, 10.779], [1.546, 0.917, 3.754], [9.529, 2.498, 1.223], [8.679, 4.094, 6.933], [3.115, 5.396, 8.758], [7.47, 0.784, 5.306], [3.346, 9.442, 3.865], [6.891, 1.619, 2.302], [5.384, 3.05, 0.626], [0.368, 1.947, 9.32], [10.314, 0.935, 6.35], [2.711, 8.948, 0.662], [10.114, 5.875, 4.567], [7.535, 10.058, 8.006], [6.477, 3.788, 4.888], [9.198, 2.907, 4.185], [7.47, 6.853, 4.939], [1.36, 3.169, 1.225], [0.282, 4.978, 9.494], [3.153, 4.259, 5.951], [1.952, 6.314, 3.576], [4.901, 7.761, 9.247], [9.948, 8.496, 0.134], [1.783, 7.874, 8.952]], "Zn": [[6.64, 10.637, 1.45], [2.273, 3.867, 7.859], [4.175, 1.6, 8.173], [9.159, 7.362, 5.654], [10.129, 5.06, 7.9], [4.826, 2.155, 2.3], [9.969, 2.762, 6.149], [6.036, 2.001, 5.677], [5.855, 7.678, 5.744], [3.085, 7.654, 4.329], [6.388, 6.502, 8.571], [5.718, 9.278, 8.342], [8.844, 9.119, 9.289], [4.761, 7.632, 0.415], [7.258, 3.632, 8.161], [8.595, 10.602, 6.454]]}}, "structure_relaxed_by_dft": {"cubic_cell_side_angstrom": 10.82, "positions_angstrom": {"Ga": [[3.904, 10.306, 10.693], [8.044, 1.291, 3.731]], "In": [[2.429, 4.766, 2.268], [0.622, 8.315, 7.19], [0.157, 10.39, 4.738], [8.233, 4.706, 4.824], [10.426, 4.196, 0.41], [3.609, 10.477, 5.579], [0.985, 9.325, 10.286], [6.897, 0.858, 9.179], [6.785, 7.657, 3.012], [0.036, 2.255, 2.881], [1.774, 6.211, 10.188], [2.018, 1.75, 10.691], [2.191, 10.212, 2.324], [8.214, 6.836, 0.315], [9.398, 9.565, 1.895], [0.003, 6.937, 2.796], [7.374, 3.221, 0.789], [3.597, 7.106, 7.688], [4.803, 5.011, 4.959], [2.749, 2.539, 4.767], [1.125, 5.358, 5.42], [4.483, 4.384, 10.132], [9.726, 1.12, 10.47], [1.034, 0.651, 7.757]], "O": [[8.097, 2.447, 9.677], [3.215, 2.839, 9.318], [9.634, 0.436, 3.229], [3.486, 5.776, 0.626], [7.454, 9.63, 2.875], [8.544, 4.902, 0.897], [5.361, 6.162, 6.852], [10.447, 6.562, 6.852], [2.394, 10.805, 9.487], [1.627, 9.935, 6.278], [4.978, 0.107, 9.205], [2.792, 1.455, 6.762], [4.493, 1.327, 4.581], [4.938, 6.928, 4.063], [0.423, 9.015, 3.034], [3.95, 3.726, 3.263], [3.455, 0.839, 1.237], [8.859, 7.438, 2.287], [0.49, 0.155, 0.849], [0.601, 3.826, 6.821], [1.176, 3.694, 3.917], [9.732, 9.08, 5.818], [10.577, 9.848, 8.584], [5.334, 9.486, 0.682], [6.376, 4.782, 9.418], [6.303, 6.817, 1.202], [8.048, 7.298, 9.133], [0.73, 5.841, 1.204], [4.774, 9.029, 6.588], [5.993, 2.16, 7.638], [2.258, 7.163, 6.104], [8.125, 10.638, 10.807], [1.527, 0.93, 3.766], [9.49, 2.48, 1.243], [8.617, 4.104, 6.89], [3.087, 5.363, 8.743], [7.405, 0.729, 5.328], [3.378, 9.435, 3.817], [6.843, 1.623, 2.321], [5.35, 3.0, 0.617], [0.364, 1.967, 9.303], [10.247, 0.906, 6.35], [2.706, 8.901, 0.668], [10.005, 5.774, 4.37], [7.52, 10.022, 8.05], [6.418, 3.77, 4.855], [9.131, 2.857, 4.193], [7.459, 6.848, 4.927], [1.35, 3.173, 1.233], [0.153, 5.074, 9.502], [3.115, 4.297, 5.943], [1.896, 6.328, 3.601], [4.933, 7.719, 9.224], [9.947, 8.462, 0.12], [1.801, 7.857, 8.918]], "Zn": [[6.567, 10.626, 1.492], [2.299, 3.816, 7.797], [4.163, 1.591, 8.16], [9.214, 7.29, 5.521], [10.068, 4.984, 7.881], [4.789, 2.151, 2.347], [9.928, 2.744, 6.108], [6.001, 1.999, 5.669], [5.858, 7.682, 5.725], [3.087, 7.651, 4.304], [6.431, 6.482, 8.518], [5.689, 9.261, 8.32], [8.83, 9.082, 9.284], [4.692, 7.582, 0.439], [7.222, 3.638, 8.141], [8.552, 10.532, 6.474]]}}, "run_times": ["r²SCAN response to a field in our DFT code, 4 runs (97 to 102 atoms): 27 to 34 s each on one H100."]}